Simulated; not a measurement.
{"formula": "Sc2AlGe2", "space_group": "P4/mbm", "property": "plasma frequency and Fermi velocity", "method": {"name": "r²SCAN", "program": "The DFT code and BoltzTraP2 26.3.1", "known_error": "In our tests on 28 metals, its plasma frequencies missed the measured ones by 13% in the median and were mostly too high, most of all in the magnets Fe and FeSn, at 1.7 and 2.6 times the measured."}, "notes": ["BoltzTraP2 interpolated the bands from 288 irreducible k-points. The sums over the Fermi surface are at 300 K, without spin–orbit coupling. The plasma frequency is Drude's, unscreened. All electrons are taken to have one mean free path λ, which isn't calculated. Correlations that make electrons heavier are left out."], "values": {"plasma_frequency_eV": 2.98, "rms_fermi_velocity_1e5_m_per_s": 4.05, "resistivity_times_mean_free_path_1e-16_ohm_m2": 23.9, "lowest_plasma_frequency_eV": 2.83, "highest_plasma_frequency_eV": 3.28, "resistivity_times_mean_free_path_along_best_axis_1e-16_ohm_m2": 20.0, "resistivity_times_mean_free_path_along_worst_axis_1e-16_ohm_m2": 26.4}, "structure": {"cell": {"a": 6.71, "c": 4.034}, "sites": [["Sc", "4g", 0.1748, 0.6748, 0], ["Al", "2b", 0, 0, 0.5], ["Ge", "4h", 0.3687, 0.8687, 0.5]], "relaxed_in": "r²SCAN", "starting_structure": "a calculated one from the Alexandria database"}, "ground_state": {"method": "r²SCAN", "program": "dft", "energy_above_hull_meV_per_atom": 12, "magnetic_order": "none"}, "notes_on_the_results": {"notes": ["The plasma frequency is 2.83 eV in the ab plane and 3.28 along c, with a root mean square of 2.98. On their own k-mesh, these sums have 0.38 states per eV and atom at the Fermi level.", "The resistivity times λ is 26.4 × 10⁻¹⁶ Ω m² in the ab plane and 20.0 along c, with a harmonic mean of 23.9."]}, "run_times": {"this_property": ["r²SCAN single point with band energies (10 atoms, 250 k-points, bands at 54 k-points): 14 s on 4 vCPUs (AMD EPYC).", "r²SCAN single point with band energies, 4 runs (10 atoms, 250 k-points): from 7 s (bands at 120 k-points) to 12 s (bands at 320 k-points) on 16 vCPUs (AMD EPYC), summing to 39 s.", "BoltzTraP2, band interpolation and Boltzmann transport, 3 runs (10 atoms, 5 bands): from 4 s (54 irreducible k-points) to 5 s (288 irreducible k-points) on 4 vCPUs (AMD EPYC), summing to 13 s.", "Together these used 12 vCPU-minutes."]}}